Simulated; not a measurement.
{"formula": "LaPd8", "space_group": "I4/mmm", "property": "relaxed structure and formation energy", "method": {"name": "r²SCAN", "program": "dft", "known_error": "On alloys and other crystals with few anions or none in our tests, it missed measured formation enthalpies by 0.05 eV per atom and volumes by 1.5% on average. Its competing phases and elements may have used any of our builds. Put on one zero, their energies agreed within 0.13 meV per atom in nine of ten, but about one magnetic run in fifty ended in another state."}, "notes": ["A learned potential took the relaxation's first steps, and DFT finished it. No distortion of lower symmetry was looked for, except any that an order of spins or orbitals brings, so the crystal may be unstable against one.", "The hull is built from a list of measured and predicted phases of these elements, in the same method. Most of those were relaxed by a learned potential and then loosely by DFT, which in a few left the potential's cell as it was.", "In our tests the cohesive energies of 22 transition metals missed by 0.4 eV per atom on average, and a compound carries its elements' errors in proportion.", "The states at the Fermi level are averaged over about 0.1 eV.", "A label such as Pd1 counts that element's sites, in the structure's order.", "Our list of phases has no other structure of this formula, so none was compared."], "values": {"formation_energy_eV_per_atom": -0.347, "energy_above_hull_meV_per_atom": 49, "cohesive_energy_eV_per_atom": 4.43, "band_gap_eV": 0.0, "states_at_fermi_level_per_eV_per_atom": 0.96, "unenhanced_sommerfeld_coefficient_mJ_per_K2_per_mol_of_atoms": 2.27, "density_g_per_cm3": 11.06, "volume_Å3_per_atom": 16.51, "magnetic_order": "none", "dimensions_of_bonding": 3, "is_polar": false, "nearest_neighbours_Å": {"Pd–Pd": 2.74, "La–Pd": 2.91}, "neighbours": {"La": "12 Pd (4 at 2.91 and 8 at 2.92 Å) [cuboctahedron]", "Pd1": "10 Pd at 2.74 to 2.98 Å and 2 La at 2.92 Å [cuboctahedron]", "Pd2": "11 Pd (1 at 2.76, 6 at 2.81 and 4 at 2.88 Å) and 1 La at 2.91 Å [cuboctahedron]"}, "lowest_mixture_of_other_formulas": [{"formula": "LaPd5", "space_group": "P6/mmm", "share_of_atoms": 0.667, "formation_energy_eV_per_atom": -0.594, "structure_is_from": "the Materials Project"}, {"formula": "Pd", "share_of_atoms": 0.333}], "energy_above_that_mixture_meV_per_atom": 49}, "structure": {"cell": {"a": 8.586, "c": 4.032}, "sites": [["La", "2a", 0, 0, 0], ["Pd", "8h", 0.3265, 0.3265, 0], ["Pd", "8i", 0.3393, 0, 0]], "relaxed_in": "r²SCAN", "before_relaxation": {"source": "a calculated one from the Alexandria database", "space_group": "I4/mmm", "cell": {"a": 8.643, "c": 4.082}, "sites": [["La", "2a", 0, 0, 0], ["Pd", "8h", 0.327, 0.327, 0], ["Pd", "8i", 0.339, 0, 0]]}}, "notes_on_the_results": {"notes": ["The formation energy is relative to double hcp La and fcc Pd (ferromagnetic in r²SCAN, unlike the real metal; the moments lower that metal by about 10 meV per Pd atom).", "The relaxed crystal is itself among the listed phases, one from Alexandria.", "No lower state came from starting with parallel or opposed spins. The first, coarse run had moments, which died in the relaxation."]}, "run_times": {"relaxation_and_ground_state": ["The learned potential PET-MAD, first guess at the structure, which DFT may not use (9 atoms): 12 s on 4 vCPUs (AMD EPYC).", "r²SCAN single point, 18 runs: from 10 s (9 atoms, 192 k-points, light settings) to 37 s (9 atoms, 192 k-points, spin-polarised, light settings) on 4 vCPUs (AMD EPYC), summing to 7.0 min.", "r²SCAN relaxation, 2 runs (9 atoms, 320 k-points, spin-polarised, 5 steps): 13 to 17 s each on 16 vCPUs (AMD EPYC).", "r²SCAN single point with band energies (9 atoms, 320 k-points, bands at 150 k-points): 9 s on 16 vCPUs (AMD EPYC).", "Together these used 39 vCPU-minutes."]}}